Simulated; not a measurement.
{"formula": "EuCuGa2", "space_group": "Cmcm", "property": "Bader charges", "method": {"name": "r²SCAN, with Bader's analysis of the density", "program": "our DFT code", "known_error": "In our tests on over 100 crystals, our DFT code's and VASP's mean charges of an element differed by 0.01 e in the median, and by about 0.3 e at most, in perchlorates, where our DFT code's match a calculation with all the electrons."}, "notes": ["A Bader charge is not an oxidation state: in a salt it's usually smaller, and in an alloy it also counts how the atoms share the space.", "Our own script averages the atoms' charges, and gives any maximum of the density on a bond between two like atoms of a non-metal or metalloid to those atoms.", "Electrons between the atoms, as in an electride, count as an atom's unless the density has a maximum there.", "The remaining notes are on the crystal's structure and ground state.", "r²SCAN puts Eu's filled 4f levels too high, which narrows the gap of a compound of divalent Eu or closes it, and its volume can be 5% too small.", "r²SCAN can choose the wrong magnetic order in a metal."], "structure": {"cell": {"a": 4.063, "b": 11.243, "c": 6.879}, "sites": [["Eu", "4c", 0, 0.0541, 0.25], ["Cu", "4c", 0, 0.7776, 0.25], ["Ga", "8f", 0, 0.3358, 0.0589]], "relaxed_in": "r²SCAN", "starting_structure": "a calculated one from the Alexandria database"}, "values": {"mean_charges_e": {"Eu": 1.27, "Cu": -0.58, "Ga": -0.34}, "mean_basin_volumes_Å3": {"Eu": 20.8, "Cu": 16.3, "Ga": 20.7}}, "ground_state": {"method": "r²SCAN", "program": "our DFT code", "energy_above_hull_meV_per_atom": 24, "magnetic_order": "antiferromagnetic"}, "run_times": {"this_property": ["Our DFT code, r²SCAN single point with Bader charges (16 atoms, 336 k-points, spin-polarised): 90 s on 16 vCPUs (Intel Xeon)."]}}